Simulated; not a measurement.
{"formula": "AsI3", "space_group": "R-3", "property": "an insulator's band gap by Slater's half-occupation idea, a semilocal stand-in for GW", "method": {"name": "the DFT-1/2 method, starting from the crystal as relaxed in r²SCAN+rVV10", "program": "VASP 6.6.1; Quantum ESPRESSO 7.5 for the free atoms' tabulated potentials", "run_in": "PBEsol-1/2", "in_general": "Ferreira, Marques and Teles's method (2008) adds to PBEsol the change in an atom's potential on losing half an electron, cut off to give the widest gap. It is self-consistent, without spin–orbit coupling. Against Tran and Blaha's measured gaps (2017), ours average 0.3 eV too wide for 32 semiconductors (at worst 1.0), and too narrow for five wide-gap oxides (0.5), seven wide-gap halides (1.0), and copper(I) oxide and halides (0.9). Quantum ESPRESSO's atomic code gives that change in the potential, and VASP the levels. Our own scripts trim the change, add it to the PAW data, choose the shells and radii, and find the band edges.", "caveats": ["Its base functional and its rule for d shells were kept here partly because the alternatives overshot measured gaps further, and this crystal may have been among those compared."]}, "structure": {"cell": {"a": 7.156, "c": 20.419}, "sites": [["As", "6c", 0, 0, 0.1824], ["I", "18f", 0.0055, 0.3251, 0.7495]], "relaxed_in": "r²SCAN+rVV10", "starting_structure": "a measured one from the Crystallography Open Database"}, "values": {"band_gap_in_PBEsol-1/2_in_eV": 2.8, "excess_of_the_least_direct_gap_over_the_band_gap_in_PBEsol-1/2_in_eV": 0.05}, "notes_on_the_results": {"notes": ["Band gap in PBEsol-1/2, by VASP, on the structure that r²SCAN+rVV10 gave: 2.80 eV, indirect, from a point near k = (0.18, −0.12, 0.84) to a point near k = (0, 0, 0.67). At their nearest, the two edges' k-points lie 0.17 Å⁻¹ apart. The least direct gap is 2.85 eV, at a point near k = (0.03, −0.01, 0.86). Here k is in the reciprocal axes of the conventional cell.", "In plain PBEsol, the valence top's projection on the atoms' orbitals is 88% I p. Half an electron was taken from I 5p.", "The radius was scanned on a coarser k-mesh, where plain PBEsol gives a gap of 2.10 eV. With I 5p's potential cut off at 1.73, 2.02 and 2.37 Å, the gap is 2.68, 2.81 and 2.69 eV, so 2.03 Å was taken, at the peak of a curve through those.", "With the correction, the projection is 84% I p and 13% As s at the valence top, and 58% As p and 30% I p at the conduction bottom.", "Band gap in r²SCAN+rVV10 itself, by our DFT code in the ground state: 2.33 eV, indirect, from a point near k = (0.19, −0.11, 0.67) to a point near k = (0.24, −0.1, 0.24)."]}, "run_times": {"this_calculation": ["VASP, PBEsol-1/2 ground state and band-edge search, with the coarser runs that choose the correction (8 atoms, 50 k-points): 3.9 min on 16 vCPUs (AMD EPYC)."]}}